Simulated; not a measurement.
{"formula": "C11H11CuNO7", "space_group": "P-1", "property": "effective masses", "method": {"name": "r²SCAN+rVV10 without spin–orbit coupling or phonons, as the bare bands' conductivity masses, averaged over each edge's carriers at 300 K", "program": "The DFT code and BoltzTraP2 26.3.1"}, "notes": ["A carrier's mass is the harmonic mean over directions.", "The distance to the next band is the least at one k-point, among the states within 0.1 eV of the edge.", "The moments are held in their order, which a real crystal may have lost at 300 K. Another order, even of nearly the same energy, can halve or double a heavy mass.", "Values are capped at 50 mₑ. A heavier mass is only rough, and the interpolation's noise can make it far too light.", "The remaining notes are on the crystal's structure and ground state.", "r²SCAN binds monovalent Cu in oxides too weakly against divalent Cu and the metal, by about 0.1 eV for each Cu atom in our test against measurement. So it makes Cu₂O unstable against CuO and Cu, though the real one is stable.", "Without a U, the gap in r²SCAN+rVV10 of a compound with moments on an open d shell can be several times too narrow.", "r²SCAN+rVV10 can choose the wrong magnetic order, or give one to a crystal that really has none."], "caution": "Some of these results are doubtful; see the notes after them.", "values": {"electron_mass_mₑ": "over 50", "electron_masses_by_direction_mₑ": {"at 8° from [1−10]": "over 50", "at 8° from the normal to the ab plane": "over 50", "at 12° from [110]": "over 50"}, "electron_density_of_states_mass_mₑ": 21, "effective_density_of_conduction_states_at_300_K_per_cm3": 2.5e+21, "distance_to_the_next_conduction_band_of_its_spin_eV": 0.0, "hole_mass_mₑ": "over 50", "hole_masses_by_direction_mₑ": {"at 3° from b": "over 50", "at 22° from [111]": "over 50", "at 17° from [10−1]": "over 50"}, "hole_density_of_states_mass_mₑ": 22, "effective_density_of_valence_states_at_300_K_per_cm3": 2.6e+21, "distance_to_the_next_valence_band_of_its_spin_eV": 0.0}, "structure": {"cell": {"a": 6.795, "b": 7.5, "c": 13.049, "alpha": 105.55, "beta": 88.67, "gamma": 116.72}, "sites": [["N", "2i", 0.2126, 0.3354, 0.2078], ["H", "2i", 0.0596, 0.7079, 0.4999], ["H", "2i", 0.1732, 0.5648, 0.0962], ["H", "2i", 0.1944, 0.5067, 0.9004], ["H", "2i", 0.1671, 0.8811, 0.4401], ["H", "2i", 0.243, 0.2093, 0.7929], ["H", "2i", 0.2748, 0.4973, 0.6906], ["H", "2i", 0.2984, 0.7197, 0.6969], ["H", "2i", 0.2861, 0.9705, 0.8794], ["H", "2i", 0.3247, 0.2436, 0.5578], ["H", "2i", 0.3308, 0.8864, 0.0452], ["H", "2i", 0.4009, 0.192, 0.6518], ["Cu", "2i", 0.1588, 0.5515, 0.3206], ["C", "2i", 0.2126, 0.4048, 0.9406], ["C", "2i", 0.202, 0.4386, 0.0487], ["C", "2i", 0.2425, 0.2352, 0.8786], ["C", "2i", 0.2285, 0.3071, 0.1008], ["C", "2i", 0.1959, 0.2362, 0.3693], ["C", "2i", 0.267, 0.1038, 0.9265], ["C", "2i", 0.2661, 0.139, 0.0385], ["C", "2i", 0.2412, 0.2101, 0.2545], ["C", "2i", 0.3009, 0.014, 0.0912], ["C", "2i", 0.296, 0.0526, 0.2], ["C", "2i", 0.3452, 0.9241, 0.2564], ["O", "2i", 0.2141, 0.5943, 0.7193], ["O", "2i", 0.1334, 0.3749, 0.4095], ["O", "2i", 0.1758, 0.7636, 0.4544], ["O", "2i", 0.1816, 0.7452, 0.2453], ["O", "2i", 0.2127, 0.1223, 0.4182], ["O", "2i", 0.3796, 0.3012, 0.6338], ["O", "2i", 0.4651, 0.0073, 0.6993]], "relaxed_in": "r²SCAN+rVV10", "starting_structure": "a measured one from the Crystallography Open Database"}, "ground_state": {"method": "r²SCAN+rVV10", "program": "dft", "energy_above_hull_meV_per_atom": 163, "magnetic_order": "antiferromagnetic"}, "notes_on_the_results": {"notes": ["Electrons: 250 mₑ at 8° from [1−10], 710 at 8° from the normal to the ab plane and 3100 at 12° from [110], with a harmonic mean of 520. Their density-of-states mass, with all bands and valleys, is 21.3 mₑ. At the edge's own wavevector, the next band of its spin lies 0.02 eV higher. Among the states within 0.1 eV of the edge, that vertical distance falls to zero.", "Holes: 300 mₑ at 3° from b, 1200 at 22° from [111] and 3900 at 17° from [10−1], with a harmonic mean of 680. Their density-of-states mass, with all bands and valleys, is 22.3 mₑ. At the edge's own wavevector, the next band of its spin lies 0.01 eV lower. Among the states within 0.1 eV of the edge, that vertical distance falls to zero.", "The gap of these bands, 1.85 eV, is well under HSE06's, 3.37, but HSE06 can overstate the gaps of such compounds, so either may be the nearer.", "The magnetic cell is twice as large as the crystal's primitive cell. That folds the bands, so the next band can be the same one, brought from another wavevector.", "The interpolation failed our checks on a uniform k-mesh of 54 points, so these masses are from one of 140, with any finer points near the band edges.", "The remaining notes are on the crystal's structure and ground state.", "The crystal's relaxation moved far from the starting structure.", "Its volume ends 6% smaller than in the measured structure from which it began. The calculation leaves out thermal and zero-point expansion."], "on_the_method": {"known_error": "We have no test on magnets or on bands as narrow as its electrons' and holes', whose masses depend strongly on the functional, and whose real carriers often hop as small polarons."}}, "run_times": {"this_property": ["r²SCAN+rVV10 single point with band energies, 14 runs (124 atoms, 48 k-points, spin-polarised): from 78 s (bands at 2 k-points) to 7.7 min (bands at 160 k-points) on 16 vCPUs (AMD EPYC), summing to 67 min.", "BoltzTraP2, band interpolation and Boltzmann transport, 2 runs (124 atoms, 20 bands): 4 s (28 irreducible k-points) and 5 s (71 irreducible k-points) on 4 vCPUs (AMD EPYC).", "Together these used 18 vCPU-hours."]}}